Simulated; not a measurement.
{"formula": "ZnMn2GeO6", "space_group": "R3", "property": "surface energy and band edges", "of": {"face": "(1 0 -1 4)", "terminations": ["half a plane of O, with 2 O at 0.69 Å beneath it as cut", "half a plane of O, with O at 0.32 Å and O at 0.93 Å beneath it as cut"]}, "method": {"name": "r²SCAN+U (U = 1.7 eV on Mn) on a slab, with HSE06 for the band edges that are marked so", "program": "dft"}, "notes": ["The cut leaves half of one plane on each side, and a face that ends in a whole plane can have very different values.", "The cut breaks 10.7 Mn–O (1.92 to 2.24 Å), 6.7 Zn–O (1.98 to 2.37 Å) and 4.0 Ge–O (1.95 Å) bonds per nm², for the two new faces together.", "The slab's two sides differ, so its energy and stress are their means, and any pair of numbers is in the order of the terminations.", "With a U, the d or f electrons at a face may have several states, and no other was sought.", "The slab is bare and stoichiometric. A learned potential (PET-OMat) chose its cut and starting positions, from which r²SCAN+U relaxed it, with its middle held.", "The remaining notes are on the crystal's structure and ground state.", "In our tests on oxides, the gap in r²SCAN with a U missed measured ones by 0.5 eV on average, and was about as often too wide as too narrow.", "r²SCAN+U can choose the wrong magnetic order, or give one to a crystal that really has none."], "caution": "Some of these results are doubtful; see the notes after them.", "structure": {"cell": {"a": 5.006, "c": 14.034}, "sites": [["Zn", "3a", 0, 0, 0], ["Mn", "3a", 0, 0, 0.2114], ["Mn", "3a", 0, 0, 0.7312], ["Ge", "3a", 0, 0, 0.5273], ["O", "9b", 0.0116, 0.3789, 0.7954], ["O", "9b", 0.043, 0.6917, 0.2806]], "relaxed_in": "r²SCAN+U (U = 1.7 eV on Mn)", "starting_structure": "a calculated one from the Alexandria database", "slab": {"atoms": 120, "thickness_A": 16.4, "surface_cell": {"a": 7.44, "b": 10.01, "gamma": 90.0}}}, "values": {"mean_surface_energy_J_per_m2": null, "ionisation_energy_eV": null, "electron_affinity_eV": null}, "ground_state": {"method": "r²SCAN+U", "program": "dft", "energy_above_hull_meV_per_atom": 43, "magnetic_order": "ferromagnetic"}, "notes_on_the_results": {"notes": ["The slab, or the cell that it's set against, may not have kept the crystal's state of spins and orbitals, since the slab has under a quarter of that cell's gap. So its figures are unreliable, and none is given as a value.", "The remaining notes are on the crystal's structure and ground state.", "The gap depends on the magnetic order: on the k-points of the final runs in r²SCAN+U, an order with opposed spins at +0.6 meV per Mn has a gap about 0.4 eV wider than the given order's."], "on_the_method": {"known_error": "None applies, since it gives no value."}}, "run_times": {"this_property": ["The learned potential PET-OMat, first guess at the structure, which DFT may not use (10 atoms): 8 s on 4 vCPUs (Intel Xeon).", "The learned potential PET-OMat, screening and relaxations of candidate slabs, 3 runs (at most 96 atoms): from 73 s (1 face) to 6.8 min (14 faces) on 16 vCPUs (AMD EPYC), summing to 11 min.", "r²SCAN+U single point, 14 runs (spin-polarised): from 11 s (20 atoms, 54 k-points) to 11 min (90 atoms, 55 k-points, cell with vacuum) on 16 vCPUs, summing to 39 min.", "r²SCAN+U single point, 3 runs (10 atoms, spin-polarised): from 36 s (96 k-points) to 45 s (108 k-points) on 4 vCPUs (Intel Xeon), summing to 2.0 min.", "r²SCAN+U single point, 2 runs (120 atoms, 48 k-points, spin-polarised, cell with vacuum): 16 to 22 min each on 32 vCPUs (Intel Xeon).", "r²SCAN+U relaxation in a fixed cell, 3 runs (spin-polarised, cell with vacuum): from 2.1 min (80 atoms, 6 k-points, 8 steps) to 13 min (120 atoms, 20 k-points, 8 steps) on 16 vCPUs (AMD EPYC), summing to 18 min.", "r²SCAN+U single point with band energies (120 atoms, 48 k-points, bands at 17 k-points, spin-polarised, cell with vacuum): 7.6 min on 32 vCPUs (AMD EPYC).", "r²SCAN+U single point with band energies (10 atoms, 4×4×4 k-mesh, bands at 1 k-point, spin-polarised): 13 s on 4 vCPUs (Intel Xeon).", "HSE06 single point with band energies (10 atoms, 4×4×4 k-mesh, bands at 2 k-points, spin-polarised): 30 s on 16 vCPUs (AMD EPYC).", "HSE06 single point (80 atoms, 6 k-points, spin-polarised, cell with vacuum): 11 min on 16 vCPUs (AMD EPYC).", "Together these used 45 vCPU-hours.", "These runs were for 4 cuts of its faces together."]}}